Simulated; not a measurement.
{"formula": "Sc3Pd7Si4", "space_group": "C2/m", "property": "optical response and colour of a metal", "method": {"name": "r²SCAN", "program": "dft", "known_error": "In our tests on 21 metals, its reflectance near 633 nm missed the measured one by 4 percentage points in the median, but by 19 to 28 in copper, TiN and AuAl₂, and in an earlier test by 38 in VN."}, "notes": ["The spectrum is that of independent particles, without local fields or spin–orbit coupling. The free electrons' damping isn't calculated, but taken as 0.1 eV. The transitions between bands are smeared by 0.1 eV, and their lifetimes, which would smooth peaks and dips, are left out.", "A reflectance is a flat surface's at normal incidence, and the colour is that of its mirror reflection in daylight. They and ε are means over polarisations. The film is free-standing and has that mean ε, and the sunlight is AM1.5G. The sphere is far smaller than the wavelength, and a value for a range is a mean over photon energy.", "The lowest plasmon is taken as the first energy at which ε₁ rises through zero with an ε₂ under 2, or under 5 if that zero is sharp. The strongest peak of energy loss can lie far higher. Over 8 eV ε₁ often grazes zero, so the plasmon can be many eV wide, and another zero could have counted. Its energy hasn't been tested against measurement."], "values": {"unscreened_plasma_energy_of_free_electrons_eV": 2.81, "least_unscreened_plasma_energy_over_polarisations_eV": 2.33, "polarisation_of_plasmon_and_onset": "in the direction in which the crystal conducts best", "lowest_plasmon_eV": 17.24, "interband_onset_eV": null, "reflectance_percent": {"450 nm": 49, "550 nm": 54, "633 nm": 52, "650 nm": 52}, "permittivity_at_633_nm": {"ε1": 1.7, "ε2": 20}, "interband_ε2": {"0.5 eV": 76, "0.75 eV": 58, "1 eV": 37, "1.25 eV": 26, "1.5 eV": 22, "2 eV": 20, "3 eV": 12, "5 eV": 6.6}, "colour_CIELAB": {"L*": 78, "a*": -2, "b*": 4, "C*": 4}, "sunlight_absorbed_by_an_opaque_piece_percent": 43, "daylight_through_a_10_nm_film_percent": 24, "width_of_hyperbolic_range_eV": 0.0, "absorption_of_a_small_sphere_in_water_um2_per_um3": {"400 to 700 nm": 17, "700 to 1350 nm": 5.9}, "mean_interband_ε2_from_800_to_2500_nm": 42}, "structure": {"cell": {"a": 15.022, "b": 3.91, "c": 9.134, "beta": 124.41}, "sites": [["Sc", "2a", 0, 0, 0], ["Sc", "4i", 0.3258, 0, 0.3285], ["Pd", "2c", 0, 0, 0.5], ["Pd", "4i", 0.1699, 0, 0.4242], ["Pd", "4i", 0.3063, 0, 0.9649], ["Pd", "4i", 0.4909, 0, 0.7227], ["Si", "4i", 0.1102, 0, 0.8261], ["Si", "4i", 0.3336, 0, 0.7337]], "relaxed_in": "r²SCAN", "starting_structure": "a calculated one from the Alexandria database"}, "ground_state": {"method": "r²SCAN", "program": "dft", "energy_above_hull_meV_per_atom": 17, "magnetic_order": "none"}, "notes_on_the_results": {"notes": ["The free electrons' plasma energy is 2.81 eV (3.2 along b, 2.8 along a and 2.3 perpendicular to the ab plane). The plasmon is given for light polarised in the direction in which the crystal conducts best. That polarisation's ε₁ first rises through zero at 1.32 eV, but with an ε₂ of 24 that is too damped to count as a plasmon. The lowest zero that is sharp, or has little loss, is the plasmon at 17.24 eV.", "For light polarised in the direction in which the crystal conducts best, the ε₂ of the transitions between bands is already over 1 at 0.3 eV, the lowest energy that is looked at, so no onset is given. A clear window, in which it stays under 1 just above the plasmon, is looked for only where the plasmon lies under 5 eV.", "At 633 nm, by axis, ε is −0.25 + 21i along b, 0.19 + 17i perpendicular to the ab plane and 5.1 + 22i along a. Depending on the polarisation, the reflectance runs from 50 to 55%, a contrast of 4 points by the unrounded values.", "The absorption of a small sphere of it in water has no strong, clear peak between 0.5 and 5 eV, but rises to 67 μm² per μm³ by 5 eV. The sphere's plasmon needs ε₁ near −3.5 and a small ε₂.", "From 4.08 eV to 6.52 eV, ε₁ is negative for one polarisation and positive for another, and that is the widest of several such stretches. But to count as hyperbolic it has to be larger in size than ε₂ in both, and no such range is 0.05 eV wide. Within that stretch it comes nearest at 5.36 eV, where ε is −0.65 + 5.3i along b and 0.70 + 6.5i at 12° from a."]}, "run_times": {"this_property": ["r²SCAN single point with independent-particle optics (14 atoms, 288 k-points, 117 empty bands, k·p interpolation between the k-points): 27 min on 4 vCPUs (AMD EPYC 9R45)."]}}